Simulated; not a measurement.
{"formula": "CoS2", "space_group": "Pa-3", "property": "relaxed structure and ground state", "method": {"name": "BEEF-vdW", "program": "VASP 6.6.1", "in_general": "The crystal is relaxed with density functional theory in VASP, a plane-wave PAW code, using BEEF-vdW, a nonlocal van der Waals functional that was trained on molecules, solids and surfaces, with spin. DFT starts from a learned potential's guess (PET-MAD or PET-OMat) where that lies near the starting structure, and from the starting structure too where the guess goes far. A few collinear magnetic orders are tried wherever a moment survives, and the relaxation keeps the starting symmetry unless such an order lowers it. All this is at 0 K, for perfectly ordered crystals, without zero-point energy, spin–orbit coupling or a Hubbard U. VASP gives the energies, forces and stresses, and our own optimiser moves the atoms and the cell, with the stress corrected for the finite cutoff.", "caveats": ["The ground state's runs didn't search the filling of the open d or f shell, so a state of lower energy, perhaps with a gap, may have been missed."]}, "structure": {"cell": {"a": 5.561}, "sites": [["Co", "4a", 0, 0, 0], ["S", "8c", 0.3899, 0.3899, 0.3899]], "relaxed_in": "BEEF-vdW", "starting_structure": "a measured one from the Crystallography Open Database", "before_relaxation": {"space_group": "Pa-3", "cell": {"a": 5.538}, "sites": [["Co", "4a", 0, 0, 0], ["S", "8c", 0.3899, 0.3899, 0.3899]]}}, "values": {"volume_Å3_per_atom": 14.33, "density_g_per_cm3": 4.75, "formation_energy_eV_per_atom": -0.303, "band_gap_eV": 0.0, "magnetic_order": "ferromagnetic", "net_spin_moment_μB_per_formula_unit": 1.0, "largest_atomic_spin_moment_μB": 0.96}, "measured": ["Measured at an unlisted temperature: a = 5.538 Å (Nowack et al., Acta Crystallographica B, 1991; COD 9007682). The relaxed volume is 1.2% larger. In the measured cell, the relaxed fractional coordinates put every atom within 0.01 Å of its measured place."], "notes_on_the_results": {"notes": ["Relaxed CoS₂: space group Pa-3, 12 atoms in the primitive cell, 14.33 Å³ per atom, 4.75 g/cm³", "Neighbours: Co has 6 S at 2.33 Å [CoS₆ octahedron, angles 86 to 94°]. S has 1 S at 2.12 Å and 3 Co at 2.33 Å. The shortest Co–Co distance is 3.93 Å.", "Formation energy: −0.303 eV per atom, from ferromagnetic hcp Co (space group P6_3/mmc) and orthorhombic S₈ (space group Fddd).", "Magnetism: ferromagnetic, with a net moment of 1.00 μB per formula unit (μ₀M = 0.271 T). The moments within atomic spheres, whose radii are about 0.4 of each atom's shortest bond and so grow with it, are Co 0.96 μB.", "This is the lowest state found from 13 collinear starts. On the structure relaxed from parallel spins, rougher runs with fewer k-points give the states these energies in meV per Co, by the share of Co–Co pairs that are opposed: parallel, 0; 1/3 at 3.93 Å and 1/3 at 5.56 Å, +37; 1/4 at 3.93 Å and half at 5.56 Å, +38; 2/3 at 3.93 Å and none at 5.56 Å, +60. With each relaxed and with the full k-points, the best other state of short period lies 52 meV per Co higher. An order that turns over less often, as with two layers up and two down, or unevenly, as with one spin in four, lies closer to parallel spins, at +36 meV per Co with the full k-points, but isn't counted as the best other state. At least one more order whose period is longer than the shortest in its direction lies closer too, and isn't counted either. The list leaves out further states, from +65 up.", "The Co ions lie on a symmetry axis with their d level partly filled, and no run started from a Jahn–Teller distortion that alternates from ion to ion. So BEEF-vdW could have missed a gap that needs such a distortion, or an order of the orbitals or charges.", "Band gap (BEEF-vdW): none, so it is a metal. The density of states at the Fermi level, averaged over about 0.1 eV, is 0.35 per eV per atom. Its spin polarisation is 100%, in favour of the majority spin. It is a half-metal: the minority spin has a gap of 1.52 eV, with the Fermi level 1.07 eV above the gap's lower edge."]}, "run_times": {"this_calculation": ["VASP, BEEF-vdW single point, 8 runs (12 atoms): from 44 s (32 k-points, spin-polarised, light settings) to 5.7 min (250 k-points, spin-polarised) on 16 vCPUs, summing to 21 min.", "VASP, BEEF-vdW single point, 9 runs (spin-polarised): from 3.2 min to 7.3 min (both of those: 24 atoms, 64 k-points, light settings) on 32 vCPUs, summing to 45 min.", "The learned potential PET-OMat, finite-difference Hessian to precondition DFT's relaxation, 3 runs: from 8 s (12 atoms) to 9 s (24 atoms) on 4 vCPUs (AMD EPYC), summing to 26 s.", "VASP, BEEF-vdW relaxation, 2 runs (12 atoms, spin-polarised): 2.9 min (128 k-points, 3 steps) and 13 min (108 k-points, 5 steps) on 16 vCPUs (AMD EPYC).", "VASP, BEEF-vdW relaxation (24 atoms, 64 k-points, spin-polarised, 4 steps): 19 min on 32 vCPUs (Intel Xeon).", "VASP, BEEF-vdW single point with band energies (12 atoms, 250 k-points, bands at 91 k-points, spin-polarised): 4.2 min on 16 vCPUs (Intel Xeon).", "Together these used 45 vCPU-hours."]}}